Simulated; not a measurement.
{"film": "amorphous In–Ga–Zn oxide (In:Ga:Zn = 2:1:1)", "defect": "one added H", "method": "Plane-wave PAW DFT in VASP 6.6.1, with the potentials In_d, Ga_d_GW, Zn, O and H, at 450 eV, in a periodic amorphous cell of about 72 metal atoms, made self-consistent at the one k-point (¼, ¼, ¼). Each run begins with a rough one in PBEsol, which in a charged cell gives a BRMIX warning, as it starts from neutral atoms. Every run is a single point at a structure that r²SCAN relaxed in our DFT code, in a cell that a learned potential had quenched. A defect's structure is a minimum from a search about one site. It needn't be the lowest there, nor its charge the stable one. The cell has one defect for about 100 O, and a uniform background cancels any charge. Its O are matched to the perfect film's by the least movement, which also names any vacant site, and a distance from the defect is from the nearest of that site and its H. r²SCAN and LAK are meta-GGAs, and HSE06 is a screened hybrid. A shift is a core electron's binding energy, as XPS sees it, less its element's mean in the perfect cell. An initial-state shift has no hole, and is that of the depth of r²SCAN's 1s level, for the metals too. A shift with the hole comes from the cost in total energy of taking an electron from one atom's O 1s, In 3d, Ga 2p or Zn 2p shell and out of the cell, while the valence electrons relax, without spin, and the atoms and the other core electrons are held. That cost less the 1s level's depth is set against its mean over eight O, or two atoms of that metal, drawn at random from the perfect cell, and the difference is added to the initial-state shift. A defect's cell is aligned with the perfect one on the levels of the half of the atoms that lie furthest from the defect. The atoms described are any hydroxyl's O, the nearest metal to any H on metal and, where electrons are trapped, the nearby metal or pair of metals whose spheres gain most s electrons in r²SCAN. Beside an H, those must also match the metals that hold the electrons in our DFT code. If that leaves no O or no metal, the most changed one is added, which is that within 4 Å whose 1s level the defect moves most, up or down. In, Ga and Zn count as bonded to O within 2.65, 2.35 and 2.5 Å, and to H within 2.45, 2.2 and 2.25, and H to O within 1.3.", "film's_making": "The film is modelled by 8 cubic, periodic and stoichiometric cells of 171 atoms, with no surface and no hydrogen of their own. A learned potential cooled each from a melt, at 10 K/ps from 1,900 to 700 K, at no pressure. r²SCAN relaxed the cells to zero pressure, though a cube keeps a shear stress of about 1 GPa, and aged them: it put a vacancy (neutral, and +2) or a proton at each O, or a hydride beside each metal atom, relaxed, undid that and relaxed again, and kept any form that was over 0.04 eV lower with no O–O or metal–metal bond. A wider search can still find lower ones. A sputtered or ALD film isn't made so, and its structure may differ.", "known_errors": "An initial-state shift can have the wrong sign beside a defect: in our first 450 or so defects, r²SCAN's hole added 0.4 to 1.0 eV at a hydroxyl, and took 0.3 to 1.0 eV from a metal with trapped electrons, 0.2 ± 0.1 from a hydride's metal and 0.1 ± 0.2 from an O beside a vacancy. Beside a charged defect that was alone, with no free carriers, the shifts would be roughly 0.2 eV higher for each positive charge and lower for each negative one, which can be 100% of them, and that isn't added. The few drawn atoms leave the zero of the shifts with a hole unsure by about 0.04 eV, or 8% of a shift of 0.5 eV. In five defects' cells, a cutoff of 600 eV or four k-points moved r²SCAN's shifts by at most 0.01 eV, or 2% of their mean size. Between gases, such shifts were within about 5% of those of PySCF with all electrons, though each metal had only two or three gases. No larger cell was tried, and no second code has repeated a film.", "lab_check": "Against hydroxyls' measured O 1s shifts in eight crystalline hydroxides and oxyhydroxides, r²SCAN's were 14% (0.16 eV) off on average, mostly too small, which passes our bar of 25%. LAK's and HSE06's were 12% off. In amorphous InGaZnO₄, ZnGa₂O₄ and ZnAl₂O₄, seven separations of O 1s from a metal's line, less the same in that metal's own oxide, were 92% (0.23 eV) off in r²SCAN, which misses that bar, though the sources themselves scatter by 0.1 to 0.3 eV. The shifts of metal–metal bonds in GaSe and InSe had the right sign and were 33% too small, but are too few for a test. No shift at a vacancy or a hydride was checked.", "series": "XPS shifts: added H atoms in amorphous In–Ga–Zn oxide (In:Ga:Zn = 2:1:1)", "cell": {"name": "cell 3, site 115", "atoms_with_no_defect": "In36 Ga18 Zn18 O99", "side_Å": 13.0, "film's_density_g/cm³": 6.1}, "charge": "−1", "hydrogen_is": "a hydroxyl", "atoms_within_4_Å_of_the_defect_or_described_below,_by_their_numbers_in_this_cell,_xyz_in_Å": "H 171: 0.00 0.00 0.00; O 115: -0.41 0.55 -0.70; O 89: 0.56 -1.00 1.62; In 13: -1.12 -2.23 0.74; Zn 58: -2.42 0.87 -0.48; In 29: 0.14 2.62 -0.01; In 3: 0.06 -0.58 -2.56; O 111: -0.46 -2.30 -1.28; O 92: 2.04 1.67 0.63; Zn 65: 1.34 0.74 2.24; O 103: 2.02 -0.52 -1.81; O 154: -2.54 -0.45 0.97; O 132: -0.44 1.90 2.02; Zn 54: -1.84 0.49 2.49; Zn 66: 2.07 -2.27 1.11; In 0: 3.24 0.36 -0.44; O 165: -1.94 2.76 -0.72; O 75: 2.15 -3.09 -0.63; O 157: -0.97 0.88 -3.60; Zn 62: 0.38 -2.34 3.22", "about_this_form": ["In r²SCAN this form's highest filled level lies over the conduction edge or within 0.3 eV of it, so in a larger cell the band may take its electrons.", "Its H is bonded as at charge +1, and metals nearby trap the two further electrons. Except in Ga-rich films with no In, such forms nearly always lie over their site's form at +1 in HSE06, even with the Fermi level at the conduction edge."], "atoms": [{"line": "O 1s of atom 115", "is": "a hydroxyl's O", "neighbours_(and_how_many_O_each_metal_has)": "Zn at 2.05 Å (4 O), In at 2.23 Å (6 O), In at 2.25 Å (6 O); H at 0.979 Å", "from_the_defect_Å": 0.98, "in_the_perfect_film": "Zn at 1.97 Å (4 O), In at 2.16 Å (5 O), In at 2.18 Å (6 O), In at 2.26 Å (6 O)", "moved_from_there_Å": 0.3, "initial-state_shift_in_r²SCAN_eV": 0.83, "of_which_the_change_from_the_perfect_film_eV": 0.87, "shift_with_the_hole_eV": {"r²SCAN": 1.56, "LAK": 1.67, "HSE06": 1.51}}, {"line": "In 3d of atom 13", "is": "a metal with a share of the trapped electrons", "neighbours": "O at 2.12, 2.25, 2.26 and 2.30 Å; nearest metal Zn at 2.90 Å", "from_the_defect_Å": 2.6, "in_the_perfect_film": "O at 2.05, 2.06, 2.16, 2.17 and 2.26 Å; nearest metal Zn at 2.97 Å", "moved_from_there_Å": 0.94, "s_electrons_gained_in_r²SCAN": 0.18, "initial-state_shift_in_r²SCAN_eV": 0.27, "of_which_the_change_from_the_perfect_film_eV": -0.01, "shift_with_the_hole_eV": {"r²SCAN": -0.73, "LAK": -0.8, "HSE06": -0.94}}], "other_atoms_within_4_Å": {"columns": "the atom (and its neighbours), its distance from the defect in Å, its initial-state shift in r²SCAN, and the change in that from the perfect film, in eV", "rows": ["O 89 (InZn3) 1.99 -0.02 -0.52", "Zn 58 (4 O) 2.61 0.42 0.20", "In 29 (6 O) 2.62 -0.05 0.04", "In 3 (6 O) 2.63 -0.20 0.16", "O 111 (In3Ga) 2.67 -0.08 0.12", "O 92 (In3Zn) 2.71 -0.12 -0.03", "Zn 65 (4 O) 2.71 0.05 -0.12", "O 103 (In3) 2.76 -0.57 0.01", "O 154 (In2Zn2) 2.76 0.55 -0.12", "O 132 (InGaZn2) 2.81 0.40 0.05", "Zn 54 (4 O) 3.14 0.26 0.10", "Zn 66 (4 O) 3.26 0.07 -0.03", "In 0 (5 O) 3.29 0.11 0.04", "O 165 (In3Zn, was In2Zn) 3.45 0.05 0.07", "O 75 (InGaZn) 3.82 -0.45 -0.06", "O 157 (In3) 3.83 -0.47 0.08", "Zn 62 (4 O) 3.99 0.00 0.17"]}, "initial-state_shifts_in_r²SCAN_of_the_cell's_98_O_other_than_a_hydroxyl's": {"mean_change_from_the_perfect_film_of_the_9_within_4_Å_eV": -0.05, "greatest_eV": {"here": 0.89, "at_the_same_sites_in_the_perfect_film": 0.96}, "number_over_+0.8_eV": {"here": 1, "at_the_same_sites_in_the_perfect_film": 1}}, "rough_addition_to_the_shifts_beside_the_defect_if_it_were_alone,_with_no_background_or_free_carriers,_as_a_point_charge_in_the_film's_calculated_static_permittivity_eV": -0.19, "mean_seconds_for_one_hole_on_16_vCPUs,_with_the_last_two_starting_from_r²SCAN's_orbitals": {"the start in PBEsol": 240, "r²SCAN": 444, "LAK": 548, "HSE06": 2630}, "run_times": ["r²SCAN ground state, with core levels and field gradients, in VASP, 2 runs (171 to 172 atoms): 575 to 623 s each on 16 vCPUs (AMD EPYC, Intel Xeon).", "single points with a core hole in r²SCAN, then LAK, then HSE06, in VASP, 2 runs (172 atoms): 3,861 to 3,866 s each on 16 vCPUs (AMD EPYC, Intel Xeon).", "LAK ground state, with core levels and field gradients, in VASP (172 atoms): 1,158 s on 16 vCPUs (Intel Xeon).", "HSE06 ground state, with core levels and field gradients, in VASP (172 atoms): 3,064 s on 16 vCPUs (Intel Xeon)."]}